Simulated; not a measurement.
{"property": "hyperfine couplings of a paramagnetic defect, as ESR and ENDOR would see them", "host": "wurtzite AlN", "formula": "AlN", "defect": "O on a site of N", "symbol": "O_N", "charge": 0, "spin_S": "1/2", "method": "Every coupling is calculated by DFT, and not measured, in the plane-wave PAW program VASP 6.6.1 (a patched build), with the tensors as in Szász, Hornos, Marsman and Gali (Phys. Rev. B 88, 075202). Each is under its method's name: the screened hybrid HSE06; DD-PBE0, an unscreened hybrid with a share of 1/ε∞ = 0.236 of exact exchange (with ε∞ from r²SCAN in our DFT code); the meta-GGA r²SCAN; or the GGA PBEsol. With less exact exchange a trapped carrier tends to spread further. The cell has 160 sites, on r²SCAN's lattice from our DFT code, with the Γ point alone, a cutoff of 400 eV and the PAW files Al_GW, N and O. The starting structure and the spin came from an earlier search over sites, shapes and spins, in r²SCAN and HSE06 in our DFT code. HSE06 relaxed it at that spin, aiming at forces under 0.05 eV/Å. Each method was then made self-consistent at that one structure and spin, from HSE06's orbitals. To show the one k-point's error, which is probably smaller in the hybrids, PBEsol was also run on a 2×2×2 Monkhorst–Pack mesh. The contact term includes VASP's perturbative term for the core's polarisation at N and O, which VASP finds with a GGA's potential in every method. It leaves out the frozen core's polarisation at Al. The calculation is scalar-relativistic, with no spin–orbit coupling, and so has no g shift and no orbital term. It has no vibrations either. Nuclear spins, moments and abundances are from EasySpin's table, after Stone (IAEA INDC(NDS)-0658 and 0650).", "lab_check": "For nuclei other than transition-metal guests' own, the method passed its check against 73 measured couplings of 45 centres: HSE06's median error in a coupling's size was 7%, with 65 within 30%. DD-PBE0's was 7%, r²SCAN's 10% and PBEsol's 19%. HSE06's median error in 16 measured quadrupole couplings' sizes was 8%, and 58 of 71 centres had the point group of their source's model. Signs weren't checked, and many of the measured values were read from abstracts or from others' tables. Another 8 measured centres have no finished calculation.", "known_error": "In tests in HSE06 on a few centres, the largest coupling of the atom with the most spin changed by up to 7% in a cell twice as large (5 centres, in SiC, AlN, Si₃N₄ and HfO₂), by up to 3% with a higher cutoff and finer grids (9 centres), and by under 1% when relaxed further (10). In the first two of those tests, weaker couplings changed by up to 11% and 6%. All of those were at the Γ point. For five more centres in smaller cells of InGaZnO₄, In₂O₃ and ZnO, three of them at a mean-value point, the higher cutoff and finer grids changed none by over 4%. In narrower gaps the spin reaches further, and the errors are larger: for Se⁺ in Si, in PBEsol, 512 sites on a mesh changed the nearest Si's coupling by about 20%, and a weaker one by over a factor of two. Each PAW file was tested on a few small radicals or free ions, against all-electron X2C in PySCF in the same functional, with the coupling's operator by our own code. Each isotope below has VASP's error in a for the worst test with s-like spin, and for the worst with pure p or d spin, whose a comes from polarisation alone, where there was such a test. Those errors are percentages of the all-electron HSE06 value, and a positive one lies on the side away from zero. With p or d spin, much of r²SCAN's and PBEsol's difference from HSE06 in a is this error in the core's treatment, so b and the atoms' spins compare the functionals more fairly. The field gradients weren't tested in that way. Quadrupole couplings of B, Zn, Ga, Ge and In may be somewhat off. Searching 61 defects again, with three times the random moves, found a lower state at 7 of their 183 stable charges (4%).", "definitions": "Couplings are for H = S·A·I, with the state's whole spin S, and include the sign of the isotope's magnetic moment. The isotropic part a is the contact term. The axial part b is half of the dipolar principal value of largest size, so an axial tensor has a + 2b along its axis and a − b across it. At g = 2, 28.0 MHz splits a line by 1 mT. Vzz is the electric field gradient's principal value of largest size, and η is |Vxx − Vyy|/|Vzz|. In the methods other than HSE06, b and Vzz are from the principal values whose axes lie nearest to HSE06's. An atom's spin is the net spin, in electrons, of all the space that is nearer to it than to any other atom, so a vacancy's is shared among its neighbours. The parts by angular momentum are those within its PAW sphere, which misses much of a diffuse orbital and can take in some of a neighbour's. Places are in Å from the defect's middle. They and the axes are in the Cartesian frame of the primitive cell below. A small v is a vacancy.", "notes": ["In the search this charge was never the lowest, at any Fermi level in the gap, so it would be seen only out of equilibrium, as after light or irradiation.", "The quadrupole coupling of Al may be somewhat too small, through its PAW file."], "structure_in_HSE06": {"in_words": "One O lies on a 4-fold site of N, with 4 Al at 1.85 to 2.03 Å.", "atoms_as_element_x_y_z_spin": ["O 0.00 0.00 0.00 0.11", "Al 1.47 0.85 0.73 0.01", "Al -0.13 -0.07 -1.86 0.01", "Al -0.27 -1.84 0.79 0.20", "Al -1.73 0.69 0.80 0.20"]}, "spin_on_all_atoms_by_element": {"HSE06": {"Al": 0.59, "N": 0.3, "O": 0.11}, "DD-PBE0": {"Al": 0.59, "N": 0.3, "O": 0.11}, "r²SCAN": {"Al": 0.58, "N": 0.31, "O": 0.1}, "PBEsol": {"Al": 0.57, "N": 0.34, "O": 0.1}, "PBEsol on the mesh": {"Al": 0.57, "N": 0.32, "O": 0.11}}, "isotopes": {"¹⁷O": {"I": "5/2", "γ/2π_MHz/T": -5.774, "Q_barn": -0.0256, "natural_abundance_percent": 0.038, "tests_on_radicals": {"with s-like spin": {"all_electron_a_in_HSE06_MHz": -275, "VASP's_error_percent": {"HSE06": 3, "r²SCAN": 15, "PBEsol": 6}}, "with pure p spin": {"all_electron_a_in_HSE06_MHz": -58.8, "VASP's_error_percent": {"HSE06": 5, "r²SCAN": 69, "PBEsol": 19}}, "VASP's_error_in_b_in_HSE06_percent": 2}}, "²⁷Al": {"I": "5/2", "γ/2π_MHz/T": 11.103, "Q_barn": 0.1466, "natural_abundance_percent": 100.0, "tests_on_radicals": {"with s-like spin": {"all_electron_a_in_HSE06_MHz": 640, "VASP's_error_percent": {"HSE06": -1, "r²SCAN": -5, "PBEsol": 0}}, "with pure p spin": {"all_electron_a_in_HSE06_MHz": -118, "VASP's_error_percent": {"HSE06": 4, "r²SCAN": 11, "PBEsol": -4}}, "VASP's_error_in_b_in_HSE06_percent": 0}}, "¹⁴N": {"I": "1", "γ/2π_MHz/T": 3.078, "Q_barn": 0.02044, "natural_abundance_percent": 99.632, "tests_on_radicals": {"with s-like spin": {"all_electron_a_in_HSE06_MHz": 127, "VASP's_error_percent": {"HSE06": 2, "r²SCAN": 13, "PBEsol": 5}}, "with pure p spin": {"all_electron_a_in_HSE06_MHz": 26.2, "VASP's_error_percent": {"HSE06": 6, "r²SCAN": 67, "PBEsol": 22}}, "VASP's_error_in_b_in_HSE06_percent": 3}}}, "about_the_shells": "No symmetry was imposed on the runs. The approximate point group has those of the crystal's operations that keep the nearby atoms within 0.07 Å (0.2 Å in a flexible network, if its bonds match), and the main spins and their couplings within 15%, in HSE06 or on a mesh if one was run. Spins and tensors are averaged over it, since the supercell and its k-point often have less symmetry than the defect. Where they split like nuclei by more than that, the group found is too low. A shell is the nuclei of one element that lie about as far from the defect's middle and whose principal values match within about 5% of the largest, by symmetry or by chance. Its values are their mean, and its place, neighbours and axis are those of one of them. Only the defect's own atoms, those with the most spin and the most strongly coupled are given, and none that lies nearly as close to the defect's image in the next cell. The values are for one frozen structure, whose spin can be gathered on fewer atoms than ESR finds. A real centre that hops or tunnels between like distortions shows their average, and one on another of the host's sites may differ.", "approximate_point_group": "Cs", "shells": [{"nucleus": "¹⁷O", "count": 1, "role": "the defect's own", "place_Å": "0.00 0.00 0.00", "from_the_nearest_atom_with_the_most_spin_Å": 2.03, "neighbours": "4 Al at 1.85 to 2.03 Å", "spin_on_each_atom": {"HSE06": 0.108, "DD-PBE0": 0.108, "r²SCAN": 0.105, "PBEsol": 0.097, "PBEsol on the mesh": 0.108}, "spin_in_its_sphere_in_HSE06": {"s": 0.026, "p": 0.043}, "isotropic_a_MHz": {"HSE06": -254, "DD-PBE0": -254, "r²SCAN": -242, "PBEsol": -245, "PBEsol on the mesh": -256}, "core's_part_of_a_in_HSE06_MHz": 2.8, "axial_b_MHz": {"HSE06": -9.48, "DD-PBE0": -9.5, "r²SCAN": -9.35, "PBEsol": -7.52, "PBEsol on the mesh": -9.04}, "principal_values_in_HSE06_MHz": [-273, -245, -244], "axis_of_b_in_HSE06": "0.69 0.40 -0.61", "quadrupole_coupling_eQVzz/h_MHz": {"HSE06": -0.87, "DD-PBE0": -0.86, "r²SCAN": -0.79, "PBEsol": -0.58, "PBEsol on the mesh": -0.75}, "η_in_HSE06": 0.35}, {"nucleus": "²⁷Al", "count": 2, "role": "the one with the most spin in HSE06", "place_Å": "-1.73 0.69 0.80", "neighbours": "3 N at 1.88 to 1.94 Å and 1 O at 2.03 Å", "spin_on_each_atom": {"HSE06": 0.199, "DD-PBE0": 0.199, "r²SCAN": 0.194, "PBEsol": 0.16, "PBEsol on the mesh": 0.185}, "spin_in_its_sphere_in_HSE06": {"s": 0.021, "p": 0.036, "d": 0.012}, "isotropic_a_MHz": {"HSE06": 200, "DD-PBE0": 201, "r²SCAN": 194, "PBEsol": 188, "PBEsol on the mesh": 198}, "axial_b_MHz": {"HSE06": 16.7, "DD-PBE0": 16.6, "r²SCAN": 16.3, "PBEsol": 12.8, "PBEsol on the mesh": 15.6}, "principal_values_in_HSE06_MHz": [234, 184, 183], "axis_of_b_in_HSE06": "-0.42 0.90 -0.09", "quadrupole_coupling_eQVzz/h_MHz": {"HSE06": 9.49, "DD-PBE0": 9.48, "r²SCAN": 9.41, "PBEsol": 9.11, "PBEsol on the mesh": 8.85}, "η_in_HSE06": 0.17}, {"nucleus": "¹⁴N", "count": 4, "place_Å": "-1.72 -2.83 0.12", "from_the_nearest_atom_with_the_most_spin_Å": 1.89, "neighbours": "4 Al at 1.87 to 1.89 Å", "spin_on_each_atom": {"HSE06": 0.053, "DD-PBE0": 0.053, "r²SCAN": 0.053, "PBEsol": 0.045, "PBEsol on the mesh": 0.051}, "spin_in_its_sphere_in_HSE06": {"s": 0.01, "p": 0.021}, "isotropic_a_MHz": {"HSE06": 32.0, "DD-PBE0": 32.0, "r²SCAN": 33.4, "PBEsol": 31.4, "PBEsol on the mesh": 28.5}, "core's_part_of_a_in_HSE06_MHz": -1.08, "axial_b_MHz": {"HSE06": 1.79, "DD-PBE0": 1.8, "r²SCAN": 1.84, "PBEsol": 1.42, "PBEsol on the mesh": 1.77}, "principal_values_in_HSE06_MHz": [35.6, 30.3, 30.1], "axis_of_b_in_HSE06": "0.17 0.93 0.33", "quadrupole_coupling_eQVzz/h_MHz": {"HSE06": -0.19, "DD-PBE0": -0.19, "r²SCAN": -0.2, "PBEsol": -0.24, "PBEsol on the mesh": -0.18}, "η_in_HSE06": 0.87}, {"nucleus": "²⁷Al", "count": 2, "place_Å": "-1.71 2.62 3.25", "from_the_nearest_atom_with_the_most_spin_Å": 3.12, "neighbours": "4 N at 1.87 to 1.90 Å", "spin_on_each_atom": {"HSE06": 0.012, "DD-PBE0": 0.012, "r²SCAN": 0.012, "PBEsol": 0.012, "PBEsol on the mesh": 0.012}, "spin_in_its_sphere_in_HSE06": {"s": 0.004, "p": 0.003, "d": 0.001}, "isotropic_a_MHz": {"HSE06": 32.2, "DD-PBE0": 32.3, "r²SCAN": 34.6, "PBEsol": 35.1, "PBEsol on the mesh": 28.7}, "axial_b_MHz": {"HSE06": 1.59, "DD-PBE0": 1.59, "r²SCAN": 1.61, "PBEsol": 1.24, "PBEsol on the mesh": 1.64}, "principal_values_in_HSE06_MHz": [35.4, 30.7, 30.5], "axis_of_b_in_HSE06": "0.18 0.98 -0.02", "quadrupole_coupling_eQVzz/h_MHz": {"HSE06": 2.11, "DD-PBE0": 2.11, "r²SCAN": 2.05, "PBEsol": 1.87, "PBEsol on the mesh": 2.01}, "η_in_HSE06": 0.54}, {"nucleus": "²⁷Al", "count": 2, "place_Å": "-4.83 0.81 0.74", "from_the_nearest_atom_with_the_most_spin_Å": 3.11, "neighbours": "4 N at 1.87 to 1.91 Å", "spin_on_each_atom": {"HSE06": 0.011, "DD-PBE0": 0.011, "r²SCAN": 0.011, "PBEsol": 0.011, "PBEsol on the mesh": 0.011}, "spin_in_its_sphere_in_HSE06": {"s": 0.003, "p": 0.003, "d": 0.001}, "isotropic_a_MHz": {"HSE06": 29.8, "DD-PBE0": 30.0, "r²SCAN": 31.0, "PBEsol": 34.0, "PBEsol on the mesh": 29.3}, "axial_b_MHz": {"HSE06": 1.32, "DD-PBE0": 1.33, "r²SCAN": 1.34, "PBEsol": 1.03, "PBEsol on the mesh": 1.28}, "principal_values_in_HSE06_MHz": [32.4, 28.6, 28.3], "axis_of_b_in_HSE06": "-0.51 0.48 0.71", "quadrupole_coupling_eQVzz/h_MHz": {"HSE06": 1.99, "DD-PBE0": 1.99, "r²SCAN": 1.93, "PBEsol": 1.83, "PBEsol on the mesh": 1.85}, "η_in_HSE06": 0.09}, {"nucleus": "²⁷Al", "count": 1, "place_Å": "1.47 0.85 0.73", "from_the_nearest_atom_with_the_most_spin_Å": 3.21, "neighbours": "1 O at 1.85 Å and 3 N at 1.86 to 1.89 Å", "spin_on_each_atom": {"HSE06": 0.011, "DD-PBE0": 0.011, "r²SCAN": 0.01, "PBEsol": 0.013, "PBEsol on the mesh": 0.013}, "spin_in_its_sphere_in_HSE06": {"s": 0.003, "p": 0.004}, "isotropic_a_MHz": {"PBEsol": 33.0, "PBEsol on the mesh": 24.7}, "axial_b_MHz": {"HSE06": 1.68, "DD-PBE0": 1.68, "r²SCAN": 1.53, "PBEsol": 1.59, "PBEsol on the mesh": 1.85}, "principal_values_in_HSE06_MHz": [27.7, 22.9, 22.3], "axis_of_b_in_HSE06": "0.70 0.40 0.59", "quadrupole_coupling_eQVzz/h_MHz": {"HSE06": 8.63, "DD-PBE0": 8.64, "r²SCAN": 8.44, "PBEsol": 8.49, "PBEsol on the mesh": 8.17}, "η_in_HSE06": 0.46}, {"nucleus": "²⁷Al", "count": 1, "place_Å": "-0.13 -0.07 -1.86", "from_the_nearest_atom_with_the_most_spin_Å": 3.2, "neighbours": "3 N at 1.86 to 1.87 Å and 1 O at 1.87 Å", "spin_on_each_atom": {"HSE06": 0.01, "DD-PBE0": 0.01, "r²SCAN": 0.009, "PBEsol": 0.012, "PBEsol on the mesh": 0.012}, "spin_in_its_sphere_in_HSE06": {"s": 0.002, "p": 0.003}, "isotropic_a_MHz": {"HSE06": 17.7, "DD-PBE0": 17.9, "r²SCAN": 19.1, "PBEsol": 26.5, "PBEsol on the mesh": 21.3}, "axial_b_MHz": {"HSE06": 1.55, "DD-PBE0": 1.56, "r²SCAN": 1.41, "PBEsol": 1.48, "PBEsol on the mesh": 1.77}, "principal_values_in_HSE06_MHz": [20.9, 16.4, 16.0], "axis_of_b_in_HSE06": "0.09 0.05 0.99", "quadrupole_coupling_eQVzz/h_MHz": {"HSE06": 11.5, "DD-PBE0": 11.5, "r²SCAN": 11.3, "PBEsol": 11.3, "PBEsol on the mesh": 10.9}, "η_in_HSE06": 0.15}, {"nucleus": "²⁷Al", "count": 1, "place_Å": "-3.21 -1.86 0.75", "from_the_nearest_atom_with_the_most_spin_Å": 2.95, "neighbours": "4 N at 1.89 to 1.92 Å", "spin_on_each_atom": {"HSE06": 0.056, "DD-PBE0": 0.056, "r²SCAN": 0.054, "PBEsol": 0.044, "PBEsol on the mesh": 0.053}, "spin_in_its_sphere_in_HSE06": {"s": -0.001, "p": 0.004, "d": 0.006}, "isotropic_a_MHz": {"HSE06": -9.92, "DD-PBE0": -9.65, "r²SCAN": -10.6, "PBEsol": -4.38, "PBEsol on the mesh": -4.33}, "axial_b_MHz": {"HSE06": 3.09, "DD-PBE0": 3.09, "r²SCAN": 3.01, "PBEsol": 2.44, "PBEsol on the mesh": 3.11}, "principal_values_in_HSE06_MHz": [-13.1, -12.9, -3.75], "axis_of_b_in_HSE06": "0.81 0.47 0.36", "quadrupole_coupling_eQVzz/h_MHz": {"HSE06": -2.55, "DD-PBE0": -2.55, "r²SCAN": -2.44, "PBEsol": -2.37, "PBEsol on the mesh": -2.4}, "η_in_HSE06": 0.49}], "agreement_between_methods": {"about": "Each is against HSE06. The overlap is 1 − Σ|s − s′|/Σ(|s| + |s′|) over all atoms, and is 1 where their spins are the same. The counts and the mean are over the shells above that have a principal value of 5 MHz or more in HSE06, and the mean is of the changes' sizes, in the principal value whose axis lies nearest to that of HSE06's largest. DD-PBE0 has nearly HSE06's share of exact exchange in this host, so their agreement is little test.", "DD-PBE0": {"overlap_of_the_atoms'_spins": 1.0, "shells_with_the_same_sign_of_a": "8 of 8", "same_strongest_shell": true, "mean_change_in_the_largest_principal_value_percent": 1}, "r²SCAN": {"overlap_of_the_atoms'_spins": 0.98, "shells_with_the_same_sign_of_a": "8 of 8", "same_strongest_shell": true, "mean_change_in_the_largest_principal_value_percent": 4}, "PBEsol": {"overlap_of_the_atoms'_spins": 0.87, "shells_with_the_same_sign_of_a": "8 of 8", "same_strongest_shell": true, "mean_change_in_the_largest_principal_value_percent": 19}}, "host_crystal": {"space_group": "P6_3mc", "primitive_cell_Å": ["3.1071 0.0000 0.0000", "-1.5536 2.6908 0.0000", "0.0000 0.0000 4.9789"], "supercell_matrix": [[-4, 0, 0], [1, -2, 2], [2, 5, 0]], "nearest_image_Å": 12.4}, "run_times": ["a rough start in PBEsol or PBEsol+U, an HSE06 relaxation, and the couplings in HSE06 and then in the three other methods, and in PBEsol on a mesh, in VASP (160 atoms): 2,121 s on 16 vCPUs (Intel Xeon)."]}